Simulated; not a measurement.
{"formula": "CuTi2O5", "space_group": "C2/c", "property": "refractive index and optical absorption", "method": {"name": "r²SCAN by independent particles, moved to HSE06's gap, without excitons, local fields, phonons or spin–orbit coupling", "program": "dft", "known_error": "We have no test on magnets, and in our tests on 54 other crystals with direct gaps over 1.2 eV, it missed the refractive index measured below the gap by 3% on average."}, "notes": ["The onsets share the error of HSE06's gap. In our tests on nine magnetic oxides of copper, HSE06's gap was always wider than the measured one, by 1.4 eV on average.", "Coordinates of k are in the reciprocal axes of the conventional cell.", "The remaining notes are on the crystal's structure and ground state.", "r²SCAN can choose the wrong magnetic order, or give one to a crystal that really has none."], "caution": "Some of these results are doubtful; see the notes after them.", "structure": {"cell": {"a": 10.353, "b": 4.993, "c": 6.898, "beta": 108.91}, "sites": [["Cu", "4a", 0, 0, 0], ["Ti", "8f", 0.1349, 0.4805, 0.2239], ["O", "4e", 0, 0.1934, 0.25], ["O", "8f", 0.0813, 0.3493, 0.9429], ["O", "8f", 0.206, 0.1915, 0.6669]], "relaxed_in": "r²SCAN", "starting_structure": "a calculated one from the Open Quantum Materials Database"}, "values": {"refractive_index_at_long_wavelengths": 2.25, "electronic_permittivity": 5.05, "refractive_index_at_589_nm": 2.32, "refractive_index_at_589_nm_by_polarisation": {"at 50° from c": 2.28, "along b": 2.34, "at 32° from a": 2.35}, "birefringence_at_long_wavelengths": 0.057, "birefringence_at_589_nm": 0.067, "abbe_number": 22, "onset_of_direct_absorption_at_1_per_μm_eV": 3.56, "onset_above_band_gap_eV": 0.08, "onset_of_direct_absorption_at_10_per_μm_eV": 4.09, "direct_absorption_at_589_nm_per_μm": 0, "efficiency_of_an_ideal_solar_cell_0.5_μm_thick_by_direct_absorption_percent": 1.0}, "ground_state": {"method": "r²SCAN", "program": "dft", "energy_above_hull_meV_per_atom": 62, "magnetic_order": "antiferromagnetic"}, "notes_on_the_results": {"notes": ["Every transition is moved up by 2.42 eV, which makes the least direct gap 3.51 eV, as in HSE06. The band gap in HSE06 is 3.47 eV, and without phonons nothing is absorbed between the two.", "The transition across r²SCAN's least direct gap, at a point near k = (0.79, 0, 0.24), is forbidden or nearly so: its Kane energy 2|p|²/m is under 0.01 eV. No transition at that point up to 3.0 eV higher has a mean Kane energy of 1 eV.", "Some polarisation reaches 1 per μm at 3.53 eV, and at 3.71 eV all of them do, a spread of 0.18 eV. The first polarisation lies along a and the last at 34° from c, 74° apart.", "Up to 11 eV, the mean ε₂, smoothed, has peaks of 2.0 at 4.2 eV, 5.9 at 7.3 eV and 5.6 at 9.9 eV.", "The shift exceeds the gap that it corrects, so the strength of the absorption near the edge is uncertain. Where that absorption is strong, the index is uncertain too, even at long wavelengths. In a magnet one shift for all transitions is crude, and those within an ion's own shell, which colour many such crystals, are missing.", "The remaining notes are on the crystal's structure and ground state.", "Without a U, the gap in r²SCAN of a compound with moments on an open d shell can be several times too narrow."]}, "run_times": {"this_property": ["HSE06 single point with band energies (16 atoms, 50 k-points, bands at 7 k-points, spin-polarised): 46 s on 16 vCPUs (AMD EPYC).", "r²SCAN single point with independent-particle optics, 2 runs (16 atoms, 240 k-points, spin-polarised): 48 s (1 k-point for the optics, 40 empty bands) and 13 min (61 empty bands) on 16 vCPUs (AMD EPYC).", "Together these used 4.0 vCPU-hours."]}}